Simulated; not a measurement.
{"formula": "Ba2Mn2Sb2O", "space_group": "P6_3/mmc", "property": "effective masses", "method": {"name": "r²SCAN+rVV10 without spin–orbit coupling or phonons, as the bare bands' conductivity masses, averaged over each edge's carriers at 300 K", "program": "The DFT code and BoltzTraP2 26.3.1", "known_error": "We have no test on magnets, whose masses depend strongly on the functional."}, "notes": ["A carrier's mass is the harmonic mean over directions.", "The distance to the next band is the least at one k-point, among the states within 0.1 eV of the edge.", "The masses are averaged over magnetic domains.", "Spin–orbit coupling on its heavy atoms can change the masses markedly.", "The moments are held in their order, which a real crystal may have lost at 300 K. Another order, even of nearly the same energy, can halve or double a heavy mass.", "The remaining notes are on the crystal's structure and ground state.", "A non-collinear magnetic order, of which none was calculated, may be lower.", "Without a U, the gap in r²SCAN+rVV10 of a compound with moments on an open d shell can be several times too narrow.", "r²SCAN+rVV10 can choose the wrong magnetic order, or give one to a crystal that really has none."], "caution": "Some of these results are doubtful; see the notes after them.", "structure": {"cell": {"a": 4.703, "c": 19.81}, "sites": [["Ba", "2a", 0, 0, 0], ["Ba", "2b", 0, 0, 0.25], ["Mn", "4f", "1/3", "2/3", 0.1506], ["Sb", "4f", "1/3", "2/3", 0.6147], ["O", "2c", "1/3", "2/3", 0.25]], "relaxed_in": "r²SCAN+rVV10", "starting_structure": "a measured one from the Crystallography Open Database"}, "values": {"electron_mass_mₑ": 0.5, "electron_masses_by_direction_mₑ": {"in the ab plane": 0.39, "along c": 1.1}, "electron_density_of_states_mass_mₑ": 1.0, "effective_density_of_conduction_states_at_300_K_per_cm3": 2.6e+19, "distance_to_the_next_conduction_band_of_its_spin_eV": 0.0, "hole_mass_mₑ": 0.92, "hole_masses_by_direction_mₑ": {"in the ab plane": 0.65, "along c": 5.3}, "hole_density_of_states_mass_mₑ": 1.9, "effective_density_of_valence_states_at_300_K_per_cm3": 6.4e+19, "distance_to_the_next_valence_band_of_its_spin_eV": 0.0}, "ground_state": {"method": "r²SCAN+rVV10", "program": "dft", "energy_above_hull_meV_per_atom": 0, "magnetic_order": "antiferromagnetic"}, "notes_on_the_results": {"notes": ["Two bands of one spin meet at the conduction bottom.", "The magnetic cell is twice as large as the crystal's primitive cell. That folds the bands, so the next band can be the same one, brought from another wavevector.", "The remaining notes are on the crystal's structure and ground state.", "In its magnetic order, a distortion strains the crystal by up to 0.4% and shifts atoms by up to 0.02 Å, which is averaged out in the structure that is given."]}, "run_times": {"this_property": ["r²SCAN+rVV10 single point with band energies, 6 runs (28 atoms, 48 k-points, spin-polarised): from 40 s (bands at 24 k-points) to 3.9 min (bands at 320 k-points) on 16 vCPUs, summing to 15 min.", "BoltzTraP2, band interpolation and Boltzmann transport (28 atoms, 28 bands, 575 irreducible k-points): 22 s on 4 vCPUs (AMD EPYC).", "Together these used 4.0 vCPU-hours."]}}